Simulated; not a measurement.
{"material": "amorphous Y₀.₆Hf₀.₄O₁.₇ on GaN", "family": "amorphous insulators on GaN and silicon carbide", "design": {"channel": "GaN", "host": "Y", "guest": "Hf", "share": 0.4, "nitrogen": 0}, "what": "one periodic stack of amorphous Y₀.₆Hf₀.₄O₁.₇ and GaN(0001), with two interfaces", "formula": "Ga120Hf16Y24H18N120O77", "method": "Quenched from the melt with the learned potential PET-MAD, and partly relaxed in r²SCAN with the channel's inner planes held. The barriers use this stack's line-up, HSE06 edges for the channel, and dielectric-dependent PBE0 edges for the vibrating glass. The channel is two mirrored halves, whose backs are capped with hydrogen and face each other across a gap.", "check_against_measurements": {"summary": "Barriers for holes were compared with 18 photoemission values from three groups, mostly of simple oxides on GaN. A change of insulator within one group's values was 0.63 eV off, against 1.03 eV for predicting no change, but among the metal oxides alone it was hardly better than predicting no change. Barriers for electrons failed the same check (1.6 eV off, no better than no change), and oxynitrides, the interface's own dipole and the other properties are unchecked.", "properties": {"barrier for holes": {"bar": "missed, with an error in a change of 0.63 eV, where 0.5 was allowed and predicting no change gives 1.03", "least_change_taken_as_resolved": "0.65 eV"}}, "failed": {"barrier for electrons": "an error in a change of 1.63 eV, against a bar of 0.50 and 1.60 for predicting no change"}}, "known_limit": "Against 12 measured cases on GaN and SiC, ten of this method's conduction edges were within about 0.8 eV, as often high as low. MgO's was about 3 eV too low, and that of an oxide of Al and Ti 1.5 eV too high. So a change in the barrier for electrons between insulators was no better than predicting none.", "caveats": ["By our own rule, a cell is partly crystallised if its cations' strongest Bragg peak is over half a perfect crystal's. Glassy ones have 0.15 to 0.4 of it, and some lie between.", "The hybrid's gaps of these glasses can miss those of real films by about 2 eV either way. Silica's is 9.9 eV against a measured 8.9 (Afanas'ev and Stesmans, 2000), and MgO's barriers on GaN are 2.3 eV for holes and 0.1 for electrons, against a measured 1.2 and 2.8 (Supardan and colleagues, 2019)."], "quench_ps": 13.8, "partly_crystallised": false, "strongest_bragg_peak_of_the_cations": 0.336, "barriers_ev": {"electrons": 1.997, "holes": 0.845}, "r2scan_gap_at_one_k_point_ev": 2.285, "largest_force_left_ev_angstrom": 0.11, "structure_from_learned_potential": {"lattice_angstrom": [[9.567, 5.524, 0.0], [-9.567, 5.524, 0.0], [0.0, 0.0, 46.029]], "sites_fractional": [["Ga", 0.9921, 0.4974, 0.6087], ["Ga", 0.1668, 0.8325, 0.6012], ["Ga", 0.9989, 0.9996, 0.6084], ["Ga", 0.1652, 0.3375, 0.6106], ["Ga", 0.3337, 0.6708, 0.6102], ["Ga", 0.3318, 0.169, 0.6128], ["Ga", 0.5011, 0.5017, 0.6109], ["Ga", 0.6643, 0.8363, 0.6095], ["Ga", 0.5081, 0.0088, 0.6115], ["Ga", 0.6673, 0.3363, 0.6118], ["Ga", 0.8276, 0.6657, 0.6081], ["Ga", 0.8325, 0.1683, 0.6077], ["N", 0.164, 0.6642, 0.595], ["N", 0.3348, 0.0028, 0.5973], ["N", 0.1676, 0.1702, 0.5966], ["N", 0.3335, 0.5027, 0.5971], ["N", 0.4978, 0.8378, 0.5959], ["N", 0.4983, 0.3327, 0.5969], ["N", 0.6626, 0.669, 0.5949], ["N", 0.8323, 0.9994, 0.5951], ["N", 0.6676, 0.1726, 0.5951], ["N", 0.8287, 0.5004, 0.5949], ["N", 0.9992, 0.8329, 0.5949], ["N", 0.0007, 0.3356, 0.5948], ["Ga", 0.1665, 0.6641, 0.5521], ["Ga", 0.3366, 0.0034, 0.5531], ["Ga", 0.1677, 0.168, 0.5538], ["Ga", 0.3338, 0.5, 0.5539], ["Ga", 0.5, 0.8342, 0.5536], ["Ga", 0.5004, 0.3336, 0.5542], ["Ga", 0.6651, 0.6667, 0.553], ["Ga", 0.8327, 0.9996, 0.5529], ["Ga", 0.6668, 0.1681, 0.5532], ["Ga", 0.8318, 0.4989, 0.553], ["Ga", 0.998, 0.833, 0.5519], ["Ga", 0.0005, 0.3333, 0.5529], ["N", 0.0, 0.5, 0.5392], ["N", 0.1667, 0.8333, 0.5392], ["N", 0.0, 0.0, 0.5392], ["N", 0.1667, 0.3333, 0.5392], ["N", 0.3333, 0.6667, 0.5392], ["N", 0.3333, 0.1667, 0.5392], ["N", 0.5, 0.5, 0.5392], ["N", 0.6667, 0.8333, 0.5392], ["N", 0.5, 0.0, 0.5392], ["N", 0.6667, 0.3333, 0.5392], ["N", 0.8333, 0.6667, 0.5392], ["N", 0.8333, 0.1667, 0.5392], ["Ga", 0.0, 0.5, 0.4967], ["Ga", 0.1667, 0.8333, 0.4967], ["Ga", 0.0, 0.0, 0.4967], ["Ga", 0.1667, 0.3333, 0.4967], ["Ga", 0.3333, 0.6667, 0.4967], ["Ga", 0.3333, 0.1667, 0.4967], ["Ga", 0.5, 0.5, 0.4967], ["Ga", 0.6667, 0.8333, 0.4967], ["Ga", 0.5, 0.0, 0.4967], ["Ga", 0.6667, 0.3333, 0.4967], ["Ga", 0.8333, 0.6667, 0.4967], ["Ga", 0.8333, 0.1667, 0.4967], ["N", 0.1667, 0.6667, 0.4828], ["N", 0.3333, 1.0, 0.4828], ["N", 0.1667, 0.1667, 0.4828], ["N", 0.3333, 0.5, 0.4828], ["N", 0.5, 0.8333, 0.4828], ["N", 0.5, 0.3333, 0.4828], ["N", 0.6667, 0.6667, 0.4828], ["N", 0.8333, 1.0, 0.4828], ["N", 0.6667, 0.1667, 0.4828], ["N", 0.8333, 0.5, 0.4828], ["N", 0.0, 0.8333, 0.4828], ["N", 1.0, 0.3333, 0.4828], ["Ga", 0.1667, 0.6667, 0.4403], ["Ga", 0.3333, 1.0, 0.4403], ["Ga", 0.1667, 0.1667, 0.4403], ["Ga", 0.3333, 0.5, 0.4403], ["Ga", 0.5, 0.8333, 0.4403], ["Ga", 0.5, 0.3333, 0.4403], ["Ga", 0.6667, 0.6667, 0.4403], ["Ga", 0.8333, 1.0, 0.4403], ["Ga", 0.6667, 0.1667, 0.4403], ["Ga", 0.8333, 0.5, 0.4403], ["Ga", 0.0, 0.8333, 0.4403], ["Ga", 1.0, 0.3333, 0.4403], ["N", 0.0, 0.5, 0.4264], ["N", 0.1667, 0.8333, 0.4264], ["N", 0.0, 0.0, 0.4264], ["N", 0.1667, 0.3333, 0.4264], ["N", 0.3333, 0.6667, 0.4264], ["N", 0.3333, 0.1667, 0.4264], ["N", 0.5, 0.5, 0.4264], ["N", 0.6667, 0.8333, 0.4264], ["N", 0.5, 0.0, 0.4264], ["N", 0.6667, 0.3333, 0.4264], ["N", 0.8333, 0.6667, 0.4264], ["N", 0.8333, 0.1667, 0.4264], ["Ga", 0.0, 0.5, 0.3839], ["Ga", 0.1667, 0.8333, 0.3839], ["Ga", 0.0, 0.0, 0.3839], ["Ga", 0.1667, 0.3333, 0.3839], ["Ga", 0.3333, 0.6667, 0.3839], ["Ga", 0.3333, 0.1667, 0.3839], ["Ga", 0.5, 0.5, 0.3839], ["Ga", 0.6667, 0.8333, 0.3839], ["Ga", 0.5, 0.0, 0.3839], ["Ga", 0.6667, 0.3333, 0.3839], ["Ga", 0.8333, 0.6667, 0.3839], ["Ga", 0.8333, 0.1667, 0.3839], ["N", 0.1667, 0.6667, 0.37], ["N", 0.3333, 1.0, 0.37], ["N", 0.1667, 0.1667, 0.37], ["N", 0.3333, 0.5, 0.37], ["N", 0.5, 0.8333, 0.37], ["N", 0.5, 0.3333, 0.37], ["N", 0.6667, 0.6667, 0.37], ["N", 0.8333, 1.0, 0.37], ["N", 0.6667, 0.1667, 0.37], ["N", 0.8333, 0.5, 0.37], ["N", 0.0, 0.8333, 0.37], ["N", 1.0, 0.3333, 0.37], ["H", 0.3333, 1.0, 0.3478], ["H", 0.1667, 0.1667, 0.3478], ["H", 0.3333, 0.5, 0.3478], ["H", 0.5, 0.8333, 0.3478], ["H", 0.6667, 0.6667, 0.3478], ["H", 0.6667, 0.1667, 0.3478], ["H", 0.8333, 0.5, 0.3478], ["H", 0.0, 0.8333, 0.3478], ["H", 1.0, 0.3333, 0.3478], ["Ga", 0.0022, 0.5002, 0.0071], ["Ga", 0.1662, 0.8338, 0.9998], ["Ga", 0.0016, 0.0006, 0.9995], ["Ga", 0.1755, 0.3364, 0.999], ["Ga", 0.3416, 0.667, 0.0032], ["Ga", 0.3448, 0.1671, 0.0003], ["Ga", 0.5038, 0.5001, 0.0023], ["Ga", 0.6709, 0.835, 0.999], ["Ga", 0.5013, 0.998, 0.9985], ["Ga", 0.6679, 0.3384, 0.9971], ["Ga", 0.8348, 0.6727, 0.0011], ["Ga", 0.8314, 0.1651, 0.9979], ["N", 0.1702, 0.6678, 0.014], ["N", 0.3343, 0.995, 0.014], ["N", 0.1719, 0.1667, 0.0127], ["N", 0.3362, 0.499, 0.0157], ["N", 0.5062, 0.837, 0.0144], ["N", 0.5063, 0.3351, 0.0149], ["N", 0.6689, 0.6693, 0.015], ["N", 0.8378, 0.004, 0.014], ["N", 0.667, 0.1701, 0.012], ["N", 0.8355, 0.5026, 0.0133], ["N", 0.0032, 0.8359, 0.0144], ["N", 0.0027, 0.332, 0.0124], ["Ga", 0.1685, 0.6687, 0.0573], ["Ga", 0.334, 0.9996, 0.0562], ["Ga", 0.1675, 0.1662, 0.0556], ["Ga", 0.3336, 0.4992, 0.0573], ["Ga", 0.5023, 0.8353, 0.0565], ["Ga", 0.5009, 0.3332, 0.0567], ["Ga", 0.6667, 0.6677, 0.0568], ["Ga", 0.8339, 0.0003, 0.056], ["Ga", 0.6665, 0.1672, 0.0551], ["Ga", 0.831, 0.4997, 0.0568], ["Ga", 0.0007, 0.8343, 0.0566], ["Ga", 0.0002, 0.3305, 0.0565], ["N", 0.0, 0.5, 0.0703], ["N", 0.1667, 0.8333, 0.0703], ["N", 0.0, 0.0, 0.0703], ["N", 0.1667, 0.3333, 0.0703], ["N", 0.3333, 0.6667, 0.0703], ["N", 0.3333, 0.1667, 0.0703], ["N", 0.5, 0.5, 0.0703], ["N", 0.6667, 0.8333, 0.0703], ["N", 0.5, 0.0, 0.0703], ["N", 0.6667, 0.3333, 0.0703], ["N", 0.8333, 0.6667, 0.0703], ["N", 0.8333, 0.1667, 0.0703], ["Ga", 0.0, 0.5, 0.1128], ["Ga", 0.1667, 0.8333, 0.1128], ["Ga", 0.0, 0.0, 0.1128], ["Ga", 0.1667, 0.3333, 0.1128], ["Ga", 0.3333, 0.6667, 0.1128], ["Ga", 0.3333, 0.1667, 0.1128], ["Ga", 0.5, 0.5, 0.1128], ["Ga", 0.6667, 0.8333, 0.1128], ["Ga", 0.5, 0.0, 0.1128], ["Ga", 0.6667, 0.3333, 0.1128], ["Ga", 0.8333, 0.6667, 0.1128], ["Ga", 0.8333, 0.1667, 0.1128], ["N", 0.1667, 0.6667, 0.1268], ["N", 0.3333, 1.0, 0.1268], ["N", 0.1667, 0.1667, 0.1268], ["N", 0.3333, 0.5, 0.1268], ["N", 0.5, 0.8333, 0.1268], ["N", 0.5, 0.3333, 0.1268], ["N", 0.6667, 0.6667, 0.1268], ["N", 0.8333, 1.0, 0.1268], ["N", 0.6667, 0.1667, 0.1268], ["N", 0.8333, 0.5, 0.1268], ["N", 0.0, 0.8333, 0.1268], ["N", 1.0, 0.3333, 0.1268], ["Ga", 0.1667, 0.6667, 0.1693], ["Ga", 0.3333, 1.0, 0.1693], ["Ga", 0.1667, 0.1667, 0.1693], ["Ga", 0.3333, 0.5, 0.1693], ["Ga", 0.5, 0.8333, 0.1693], ["Ga", 0.5, 0.3333, 0.1693], ["Ga", 0.6667, 0.6667, 0.1693], ["Ga", 0.8333, 1.0, 0.1693], ["Ga", 0.6667, 0.1667, 0.1693], ["Ga", 0.8333, 0.5, 0.1693], ["Ga", 0.0, 0.8333, 0.1693], ["Ga", 1.0, 0.3333, 0.1693], ["N", 0.0, 0.5, 0.1832], ["N", 0.1667, 0.8333, 0.1832], ["N", 0.0, 0.0, 0.1832], ["N", 0.1667, 0.3333, 0.1832], ["N", 0.3333, 0.6667, 0.1832], ["N", 0.3333, 0.1667, 0.1832], ["N", 0.5, 0.5, 0.1832], ["N", 0.6667, 0.8333, 0.1832], ["N", 0.5, 0.0, 0.1832], ["N", 0.6667, 0.3333, 0.1832], ["N", 0.8333, 0.6667, 0.1832], ["N", 0.8333, 0.1667, 0.1832], ["Ga", 0.0, 0.5, 0.2257], ["Ga", 0.1667, 0.8333, 0.2257], ["Ga", 0.0, 0.0, 0.2257], ["Ga", 0.1667, 0.3333, 0.2257], ["Ga", 0.3333, 0.6667, 0.2257], ["Ga", 0.3333, 0.1667, 0.2257], ["Ga", 0.5, 0.5, 0.2257], ["Ga", 0.6667, 0.8333, 0.2257], ["Ga", 0.5, 0.0, 0.2257], ["Ga", 0.6667, 0.3333, 0.2257], ["Ga", 0.8333, 0.6667, 0.2257], ["Ga", 0.8333, 0.1667, 0.2257], ["N", 0.1667, 0.6667, 0.2396], ["N", 0.3333, 1.0, 0.2396], ["N", 0.1667, 0.1667, 0.2396], ["N", 0.3333, 0.5, 0.2396], ["N", 0.5, 0.8333, 0.2396], ["N", 0.5, 0.3333, 0.2396], ["N", 0.6667, 0.6667, 0.2396], ["N", 0.8333, 1.0, 0.2396], ["N", 0.6667, 0.1667, 0.2396], ["N", 0.8333, 0.5, 0.2396], ["N", 0.0, 0.8333, 0.2396], ["N", 1.0, 0.3333, 0.2396], ["H", 0.3333, 1.0, 0.2618], ["H", 0.1667, 0.1667, 0.2618], ["H", 0.3333, 0.5, 0.2618], ["H", 0.5, 0.8333, 0.2618], ["H", 0.6667, 0.6667, 0.2618], ["H", 0.6667, 0.1667, 0.2618], ["H", 0.8333, 0.5, 0.2618], ["H", 0.0, 0.8333, 0.2618], ["H", 1.0, 0.3333, 0.2618], ["O", 0.0038, 0.9955, 0.9583], ["Y", 0.2209, 0.1698, 0.9374], ["Y", 0.1423, 0.3514, 0.8863], ["O", 0.521, 0.6892, 0.7003], ["Y", 0.6845, 0.544, 0.9321], ["O", 0.8394, 0.692, 0.9615], ["O", 0.5152, 0.5058, 0.9627], ["Hf", 0.337, 0.8102, 0.7925], ["O", 0.3146, 0.681, 0.6499], ["O", 0.6483, 0.5183, 0.7014], ["O", 0.4873, 0.203, 0.8397], ["O", 0.8557, 0.7954, 0.6979], ["Hf", 0.8966, 0.8004, 0.741], ["O", 0.3536, 0.6619, 0.9636], ["Y", 0.4354, 0.3248, 0.8703], ["O", 0.1126, 0.1167, 0.6989], ["O", 0.1434, 0.776, 0.7806], ["Y", 0.3783, 0.9991, 0.8588], ["O", 0.9085, 0.8547, 0.7875], ["O", 0.144, 0.3405, 0.6516], ["O", 0.1418, 0.9777, 0.9101], ["O", 0.0118, 0.1538, 0.9079], ["Y", 0.6638, 0.1492, 0.8058], ["Y", 0.6679, 0.7735, 0.8781], ["O", 0.8215, 0.1545, 0.9582], ["O", 0.4413, 0.3869, 0.8211], ["Y", 0.4786, 0.8487, 0.6772], ["Hf", 0.4742, 0.0558, 0.7309], ["O", 0.8899, 0.1742, 0.7002], ["O", 0.6369, 0.3408, 0.7905], ["O", 0.553, 0.6271, 0.9116], ["Hf", 0.8302, 0.006, 0.9359], ["O", 0.0816, 0.7078, 0.6877], ["O", 0.1233, 0.3533, 0.8096], ["O", 0.8362, 0.2814, 0.8374], ["O", 0.6714, 0.3367, 0.6524], ["Y", 0.4972, 0.5386, 0.7331], ["O", 0.7378, 0.8479, 0.7478], ["O", 0.3868, 0.86, 0.7505], ["O", 0.6211, 0.0221, 0.7063], ["O", 0.0067, 0.9965, 0.6482], ["Hf", 0.7711, 0.1229, 0.8691], ["O", 0.3786, 0.1649, 0.9616], ["O", 0.8336, 0.3725, 0.7034], ["O", 0.4075, 0.1674, 0.7544], ["O", 0.19, 0.2134, 0.8618], ["O", 0.0276, 0.1958, 0.7567], ["Hf", 0.4104, 0.2051, 0.799], ["Hf", 0.9941, 0.8095, 0.9325], ["O", 0.8138, 0.6702, 0.6471], ["Hf", 0.4874, 0.3271, 0.6772], ["O", 0.2505, 0.5736, 0.9106], ["O", 0.4204, 0.0166, 0.8032], ["Hf", 0.0449, 0.0232, 0.8766], ["Y", 0.143, 0.5256, 0.6748], ["O", 0.2126, 0.3512, 0.9599], ["O", 0.8992, 0.5847, 0.8301], ["O", 0.6022, 0.6017, 0.7794], ["Y", 0.2172, 0.1772, 0.7411], ["Y", 0.0385, 0.8047, 0.8151], ["O", 0.3612, 0.8446, 0.8916], ["Hf", 0.7191, 0.1956, 0.6785], ["Hf", 0.0057, 0.1566, 0.6698], ["O", 0.8962, 0.0423, 0.8523], ["Y", 0.7594, 0.3879, 0.7469], ["O", 0.5581, 0.2209, 0.7021], ["Hf", 0.6964, 0.8143, 0.7928], ["Hf", 0.6709, 0.6889, 0.674], ["O", 0.3727, 0.5772, 0.8545], ["Y", 0.3203, 0.8019, 0.9372], ["Y", 0.8624, 0.5582, 0.6805], ["O", 0.7643, 0.2623, 0.8968], ["O", 0.1465, 0.8082, 0.9591], ["Y", 0.6741, 0.5215, 0.8193], ["O", 0.5201, 0.5007, 0.651], ["O", 0.2051, 0.1265, 0.7929], ["O", 0.9754, 0.4936, 0.6479], ["O", 0.6972, 0.8527, 0.9602], ["O", 0.5461, 0.0337, 0.6504], ["O", 0.8937, 0.6211, 0.7411], ["Y", 0.0176, 0.1319, 0.8062], ["O", 0.4892, 0.9807, 0.9582], ["O", 0.323, 0.3599, 0.9089], ["Y", 0.1306, 0.9406, 0.6824], ["O", 0.7065, 0.7337, 0.8328], ["O", 0.0986, 0.9201, 0.7324], ["O", 0.7793, 0.0309, 0.7932], ["O", 0.8398, 0.1653, 0.6473], ["O", 0.3068, 0.4138, 0.7606], ["O", 0.1341, 0.9452, 0.8505], ["Y", 0.0156, 0.4745, 0.8156], ["Y", 0.8533, 0.4719, 0.8762], ["O", 0.3756, 0.3389, 0.7096], ["O", 0.9157, 0.6286, 0.9108], ["O", 0.9308, 0.39, 0.7718], ["O", 0.4938, 0.766, 0.8001], ["O", 0.8671, 0.8563, 0.9038], ["O", 0.0723, 0.4983, 0.8649], ["O", 0.6433, 0.8243, 0.6495], ["O", 0.7016, 0.9723, 0.9013], ["O", 0.4404, 0.1613, 0.8978], ["O", 0.3349, 0.1678, 0.6529], ["Hf", 0.1203, 0.4133, 0.7581], ["O", 0.3245, 0.9322, 0.701], ["Y", 0.3675, 0.5242, 0.8059], ["Y", 0.5834, 0.1726, 0.9315], ["Y", 0.1636, 0.7449, 0.7329], ["O", 0.6604, 0.1502, 0.7563], ["O", 0.6792, 0.3647, 0.9568], ["O", 0.2473, 0.7673, 0.8353], ["Y", 0.7956, 0.0686, 0.7412], ["Hf", 0.2694, 0.6627, 0.8695], ["O", 0.6611, 0.4867, 0.873], ["Hf", 0.3764, 0.5257, 0.9371], ["O", 0.5973, 0.019, 0.8486], ["O", 0.2178, 0.5877, 0.7852], ["O", 0.1618, 0.5343, 0.723]]}, "structure_after_r2scan": {"lattice_angstrom": [[9.567, 5.524, 0.0], [-9.567, 5.524, 0.0], [0.0, 0.0, 46.029]], "sites_fractional": [["Ga", 0.9916, 0.4966, 0.6092], ["Ga", 0.1671, 0.8323, 0.6016], ["Ga", 0.9983, 0.9992, 0.6085], ["Ga", 0.165, 0.3373, 0.6107], ["Ga", 0.333, 0.6703, 0.6105], ["Ga", 0.332, 0.1697, 0.6123], ["Ga", 0.5012, 0.5014, 0.6107], ["Ga", 0.6641, 0.8358, 0.6095], ["Ga", 0.508, 0.0082, 0.6115], ["Ga", 0.6671, 0.3357, 0.6118], ["Ga", 0.8276, 0.6648, 0.6081], ["Ga", 0.8322, 0.168, 0.6077], ["N", 0.1634, 0.6635, 0.5951], ["N", 0.3351, 0.0028, 0.5971], ["N", 0.1669, 0.1701, 0.5964], ["N", 0.3334, 0.5025, 0.5971], ["N", 0.4973, 0.837, 0.5959], ["N", 0.4991, 0.3332, 0.5966], ["N", 0.6629, 0.6688, 0.5949], ["N", 0.8319, 0.9992, 0.595], ["N", 0.6676, 0.1722, 0.5951], ["N", 0.8289, 0.4998, 0.5949], ["N", 0.9992, 0.8327, 0.595], ["N", 0.0006, 0.3355, 0.5949], ["Ga", 0.1663, 0.664, 0.5525], ["Ga", 0.3366, 0.0033, 0.5533], ["Ga", 0.1676, 0.1682, 0.5539], ["Ga", 0.3336, 0.5, 0.5541], ["Ga", 0.4998, 0.8341, 0.5538], ["Ga", 0.5007, 0.3337, 0.5542], ["Ga", 0.6652, 0.6667, 0.5532], ["Ga", 0.8325, 0.9996, 0.553], ["Ga", 0.6669, 0.1682, 0.5533], ["Ga", 0.8319, 0.4989, 0.5532], ["Ga", 0.998, 0.8331, 0.5522], ["Ga", 0.0005, 0.3334, 0.5531], ["N", 0.0, 0.5, 0.5392], ["N", 0.1667, 0.8333, 0.5392], ["N", 0.0, 0.0, 0.5392], ["N", 0.1667, 0.3333, 0.5392], ["N", 0.3333, 0.6667, 0.5392], ["N", 0.3333, 0.1667, 0.5392], ["N", 0.5, 0.5, 0.5392], ["N", 0.6667, 0.8333, 0.5392], ["N", 0.5, 0.0, 0.5392], ["N", 0.6667, 0.3333, 0.5392], ["N", 0.8333, 0.6667, 0.5392], ["N", 0.8333, 0.1667, 0.5392], ["Ga", 0.0, 0.5, 0.4967], ["Ga", 0.1667, 0.8333, 0.4967], ["Ga", 0.0, 0.0, 0.4967], ["Ga", 0.1667, 0.3333, 0.4967], ["Ga", 0.3333, 0.6667, 0.4967], ["Ga", 0.3333, 0.1667, 0.4967], ["Ga", 0.5, 0.5, 0.4967], ["Ga", 0.6667, 0.8333, 0.4967], ["Ga", 0.5, 0.0, 0.4967], ["Ga", 0.6667, 0.3333, 0.4967], ["Ga", 0.8333, 0.6667, 0.4967], ["Ga", 0.8333, 0.1667, 0.4967], ["N", 0.1667, 0.6667, 0.4828], ["N", 0.3333, 1.0, 0.4828], ["N", 0.1667, 0.1667, 0.4828], ["N", 0.3333, 0.5, 0.4828], ["N", 0.5, 0.8333, 0.4828], ["N", 0.5, 0.3333, 0.4828], ["N", 0.6667, 0.6667, 0.4828], ["N", 0.8333, 1.0, 0.4828], ["N", 0.6667, 0.1667, 0.4828], ["N", 0.8333, 0.5, 0.4828], ["N", 0.0, 0.8333, 0.4828], ["N", 1.0, 0.3333, 0.4828], ["Ga", 0.1667, 0.6667, 0.4403], ["Ga", 0.3333, 1.0, 0.4403], ["Ga", 0.1667, 0.1667, 0.4403], ["Ga", 0.3333, 0.5, 0.4403], ["Ga", 0.5, 0.8333, 0.4403], ["Ga", 0.5, 0.3333, 0.4403], ["Ga", 0.6667, 0.6667, 0.4403], ["Ga", 0.8333, 1.0, 0.4403], ["Ga", 0.6667, 0.1667, 0.4403], ["Ga", 0.8333, 0.5, 0.4403], ["Ga", 0.0, 0.8333, 0.4403], ["Ga", 1.0, 0.3333, 0.4403], ["N", 0.0, 0.5, 0.4264], ["N", 0.1667, 0.8333, 0.4264], ["N", 0.0, 0.0, 0.4264], ["N", 0.1667, 0.3333, 0.4264], ["N", 0.3333, 0.6667, 0.4264], ["N", 0.3333, 0.1667, 0.4264], ["N", 0.5, 0.5, 0.4264], ["N", 0.6667, 0.8333, 0.4264], ["N", 0.5, 0.0, 0.4264], ["N", 0.6667, 0.3333, 0.4264], ["N", 0.8333, 0.6667, 0.4264], ["N", 0.8333, 0.1667, 0.4264], ["Ga", 0.0, 0.5, 0.3839], ["Ga", 0.1667, 0.8333, 0.3839], ["Ga", 0.0, 0.0, 0.3839], ["Ga", 0.1667, 0.3333, 0.3839], ["Ga", 0.3333, 0.6667, 0.3839], ["Ga", 0.3333, 0.1667, 0.3839], ["Ga", 0.5, 0.5, 0.3839], ["Ga", 0.6667, 0.8333, 0.3839], ["Ga", 0.5, 0.0, 0.3839], ["Ga", 0.6667, 0.3333, 0.3839], ["Ga", 0.8333, 0.6667, 0.3839], ["Ga", 0.8333, 0.1667, 0.3839], ["N", 0.1667, 0.6667, 0.37], ["N", 0.3333, 1.0, 0.37], ["N", 0.1667, 0.1667, 0.37], ["N", 0.3333, 0.5, 0.37], ["N", 0.5, 0.8333, 0.37], ["N", 0.5, 0.3333, 0.37], ["N", 0.6667, 0.6667, 0.37], ["N", 0.8333, 1.0, 0.37], ["N", 0.6667, 0.1667, 0.37], ["N", 0.8333, 0.5, 0.37], ["N", 0.0, 0.8333, 0.37], ["N", 1.0, 0.3333, 0.37], ["H", 0.3333, 1.0, 0.3478], ["H", 0.1667, 0.1667, 0.3478], ["H", 0.3333, 0.5, 0.3478], ["H", 0.5, 0.8333, 0.3478], ["H", 0.6667, 0.6667, 0.3478], ["H", 0.6667, 0.1667, 0.3478], ["H", 0.8333, 0.5, 0.3478], ["H", 0.0, 0.8333, 0.3478], ["H", 1.0, 0.3333, 0.3478], ["Ga", 0.001, 0.4986, 0.0067], ["Ga", 0.1635, 0.8327, 0.9993], ["Ga", 0.9995, 0.9982, 0.9985], ["Ga", 0.174, 0.3332, 0.9979], ["Ga", 0.3402, 0.6631, 0.0029], ["Ga", 0.3404, 0.1649, 0.0002], ["Ga", 0.5015, 0.4975, 0.0015], ["Ga", 0.6677, 0.8314, 0.9998], ["Ga", 0.4985, 0.9957, 0.9991], ["Ga", 0.6661, 0.3358, 0.9977], ["Ga", 0.8329, 0.6703, 0.0012], ["Ga", 0.8295, 0.1626, 0.9982], ["N", 0.1695, 0.6669, 0.0136], ["N", 0.3315, 0.9934, 0.0141], ["N", 0.1687, 0.1643, 0.0126], ["N", 0.334, 0.4951, 0.0154], ["N", 0.5032, 0.834, 0.0147], ["N", 0.5035, 0.3328, 0.0148], ["N", 0.6664, 0.6655, 0.015], ["N", 0.8361, 0.0009, 0.0139], ["N", 0.6652, 0.1678, 0.0125], ["N", 0.8343, 0.5007, 0.0135], ["N", 0.0012, 0.8341, 0.0142], ["N", 0.0023, 0.3307, 0.0123], ["Ga", 0.1686, 0.6689, 0.057], ["Ga", 0.3335, 0.9993, 0.0561], ["Ga", 0.1668, 0.1659, 0.0554], ["Ga", 0.3333, 0.4984, 0.057], ["Ga", 0.5017, 0.8348, 0.0565], ["Ga", 0.5005, 0.3331, 0.0565], ["Ga", 0.6661, 0.667, 0.0567], ["Ga", 0.834, 0.9999, 0.0558], ["Ga", 0.6661, 0.1668, 0.0553], ["Ga", 0.831, 0.4997, 0.0568], ["Ga", 0.0005, 0.8345, 0.0563], ["Ga", 0.0004, 0.3304, 0.0562], ["N", 0.0, 0.5, 0.0703], ["N", 0.1667, 0.8333, 0.0703], ["N", 0.0, 0.0, 0.0703], ["N", 0.1667, 0.3333, 0.0703], ["N", 0.3333, 0.6667, 0.0703], ["N", 0.3333, 0.1667, 0.0703], ["N", 0.5, 0.5, 0.0703], ["N", 0.6667, 0.8333, 0.0703], ["N", 0.5, 0.0, 0.0703], ["N", 0.6667, 0.3333, 0.0703], ["N", 0.8333, 0.6667, 0.0703], ["N", 0.8333, 0.1667, 0.0703], ["Ga", 0.0, 0.5, 0.1128], ["Ga", 0.1667, 0.8333, 0.1128], ["Ga", 0.0, 0.0, 0.1128], ["Ga", 0.1667, 0.3333, 0.1128], ["Ga", 0.3333, 0.6667, 0.1128], ["Ga", 0.3333, 0.1667, 0.1128], ["Ga", 0.5, 0.5, 0.1128], ["Ga", 0.6667, 0.8333, 0.1128], ["Ga", 0.5, 0.0, 0.1128], ["Ga", 0.6667, 0.3333, 0.1128], ["Ga", 0.8333, 0.6667, 0.1128], ["Ga", 0.8333, 0.1667, 0.1128], ["N", 0.1667, 0.6667, 0.1268], ["N", 0.3333, 1.0, 0.1268], ["N", 0.1667, 0.1667, 0.1268], ["N", 0.3333, 0.5, 0.1268], ["N", 0.5, 0.8333, 0.1268], ["N", 0.5, 0.3333, 0.1268], ["N", 0.6667, 0.6667, 0.1268], ["N", 0.8333, 1.0, 0.1268], ["N", 0.6667, 0.1667, 0.1268], ["N", 0.8333, 0.5, 0.1268], ["N", 0.0, 0.8333, 0.1268], ["N", 1.0, 0.3333, 0.1268], ["Ga", 0.1667, 0.6667, 0.1693], ["Ga", 0.3333, 1.0, 0.1693], ["Ga", 0.1667, 0.1667, 0.1693], ["Ga", 0.3333, 0.5, 0.1693], ["Ga", 0.5, 0.8333, 0.1693], ["Ga", 0.5, 0.3333, 0.1693], ["Ga", 0.6667, 0.6667, 0.1693], ["Ga", 0.8333, 1.0, 0.1693], ["Ga", 0.6667, 0.1667, 0.1693], ["Ga", 0.8333, 0.5, 0.1693], ["Ga", 0.0, 0.8333, 0.1693], ["Ga", 1.0, 0.3333, 0.1693], ["N", 0.0, 0.5, 0.1832], ["N", 0.1667, 0.8333, 0.1832], ["N", 0.0, 0.0, 0.1832], ["N", 0.1667, 0.3333, 0.1832], ["N", 0.3333, 0.6667, 0.1832], ["N", 0.3333, 0.1667, 0.1832], ["N", 0.5, 0.5, 0.1832], ["N", 0.6667, 0.8333, 0.1832], ["N", 0.5, 0.0, 0.1832], ["N", 0.6667, 0.3333, 0.1832], ["N", 0.8333, 0.6667, 0.1832], ["N", 0.8333, 0.1667, 0.1832], ["Ga", 0.0, 0.5, 0.2257], ["Ga", 0.1667, 0.8333, 0.2257], ["Ga", 0.0, 0.0, 0.2257], ["Ga", 0.1667, 0.3333, 0.2257], ["Ga", 0.3333, 0.6667, 0.2257], ["Ga", 0.3333, 0.1667, 0.2257], ["Ga", 0.5, 0.5, 0.2257], ["Ga", 0.6667, 0.8333, 0.2257], ["Ga", 0.5, 0.0, 0.2257], ["Ga", 0.6667, 0.3333, 0.2257], ["Ga", 0.8333, 0.6667, 0.2257], ["Ga", 0.8333, 0.1667, 0.2257], ["N", 0.1667, 0.6667, 0.2396], ["N", 0.3333, 1.0, 0.2396], ["N", 0.1667, 0.1667, 0.2396], ["N", 0.3333, 0.5, 0.2396], ["N", 0.5, 0.8333, 0.2396], ["N", 0.5, 0.3333, 0.2396], ["N", 0.6667, 0.6667, 0.2396], ["N", 0.8333, 1.0, 0.2396], ["N", 0.6667, 0.1667, 0.2396], ["N", 0.8333, 0.5, 0.2396], ["N", 0.0, 0.8333, 0.2396], ["N", 1.0, 0.3333, 0.2396], ["H", 0.3333, 1.0, 0.2618], ["H", 0.1667, 0.1667, 0.2618], ["H", 0.3333, 0.5, 0.2618], ["H", 0.5, 0.8333, 0.2618], ["H", 0.6667, 0.6667, 0.2618], ["H", 0.6667, 0.1667, 0.2618], ["H", 0.8333, 0.5, 0.2618], ["H", 0.0, 0.8333, 0.2618], ["H", 1.0, 0.3333, 0.2618], ["O", 0.0001, 0.9878, 0.9576], ["Y", 0.2196, 0.1621, 0.9338], ["Y", 0.1043, 0.3451, 0.8898], ["O", 0.5215, 0.6898, 0.6996], ["Y", 0.6809, 0.5393, 0.9322], ["O", 0.8355, 0.685, 0.9617], ["O", 0.5076, 0.4991, 0.9618], ["Hf", 0.3388, 0.8228, 0.7937], ["O", 0.3118, 0.6809, 0.65], ["O", 0.6448, 0.516, 0.7007], ["O", 0.3916, 0.1638, 0.8424], ["O", 0.8572, 0.7898, 0.6974], ["Hf", 0.8922, 0.7942, 0.7411], ["O", 0.3486, 0.6493, 0.9636], ["Y", 0.4251, 0.3393, 0.869], ["O", 0.1079, 0.1128, 0.6988], ["O", 0.1477, 0.787, 0.7806], ["Y", 0.2951, 0.9894, 0.869], ["O", 0.894, 0.8294, 0.7869], ["O", 0.1435, 0.341, 0.6515], ["O", 0.1279, 0.9669, 0.9055], ["O", 0.9888, 0.1407, 0.9102], ["Y", 0.6679, 0.1443, 0.8052], ["Y", 0.638, 0.7673, 0.8746], ["O", 0.8171, 0.1476, 0.9591], ["O", 0.4417, 0.3943, 0.8208], ["Y", 0.4762, 0.8475, 0.6778], ["Hf", 0.472, 0.0547, 0.7315], ["O", 0.8897, 0.1749, 0.6996], ["O", 0.6317, 0.3296, 0.7942], ["O", 0.5418, 0.6002, 0.9083], ["Hf", 0.8082, 0.9918, 0.9361], ["O", 0.0796, 0.7021, 0.6883], ["O", 0.129, 0.3607, 0.8073], ["O", 0.8379, 0.2746, 0.8407], ["O", 0.6708, 0.3357, 0.6523], ["Y", 0.4935, 0.5374, 0.732], ["O", 0.7403, 0.8523, 0.7471], ["O", 0.385, 0.8591, 0.7511], ["O", 0.6197, 0.0209, 0.7065], ["O", 0.0033, 0.9945, 0.6481], ["Hf", 0.7342, 0.1116, 0.8713], ["O", 0.3687, 0.1594, 0.9617], ["O", 0.8271, 0.3683, 0.7042], ["O", 0.4083, 0.1735, 0.7534], ["O", 0.1148, 0.2057, 0.8582], ["O", 0.0295, 0.2007, 0.7565], ["Hf", 0.4042, 0.2017, 0.7994], ["Hf", 0.9844, 0.8067, 0.9318], ["O", 0.8135, 0.6668, 0.647], ["Hf", 0.4856, 0.3253, 0.6771], ["O", 0.2506, 0.5795, 0.9102], ["O", 0.4362, 0.0318, 0.7993], ["Hf", 0.9942, 0.0125, 0.8769], ["Y", 0.1411, 0.5261, 0.6757], ["O", 0.2089, 0.3425, 0.9586], ["O", 0.8948, 0.578, 0.8297], ["O", 0.5943, 0.6024, 0.7781], ["Y", 0.215, 0.1787, 0.7407], ["Y", 0.0308, 0.7961, 0.815], ["O", 0.34, 0.8475, 0.8942], ["Hf", 0.7166, 0.1928, 0.6786], ["Hf", 0.006, 0.1565, 0.6695], ["O", 0.8264, 0.9944, 0.8567], ["Y", 0.7541, 0.3829, 0.7475], ["O", 0.553, 0.2161, 0.7016], ["Hf", 0.6969, 0.8175, 0.7919], ["Hf", 0.6705, 0.6877, 0.6734], ["O", 0.4042, 0.6285, 0.8542], ["Y", 0.314, 0.7921, 0.9387], ["Y", 0.8592, 0.5547, 0.6812], ["O", 0.7386, 0.261, 0.8983], ["O", 0.1403, 0.8067, 0.9586], ["Y", 0.6743, 0.5248, 0.8177], ["O", 0.5195, 0.5007, 0.6506], ["O", 0.201, 0.1271, 0.7911], ["O", 0.9735, 0.491, 0.6482], ["O", 0.6828, 0.8375, 0.961], ["O", 0.5449, 0.0311, 0.6503], ["O", 0.8876, 0.6143, 0.7411], ["Y", 0.0282, 0.1404, 0.8088], ["O", 0.4806, 0.9763, 0.9592], ["O", 0.2926, 0.3524, 0.9054], ["Y", 0.1166, 0.9294, 0.6835], ["O", 0.6935, 0.7265, 0.8318], ["O", 0.0925, 0.9155, 0.7328], ["O", 0.7901, 0.034, 0.7936], ["O", 0.839, 0.1646, 0.647], ["O", 0.3078, 0.42, 0.7603], ["O", 0.084, 0.9462, 0.8486], ["Y", 0.0128, 0.4695, 0.8163], ["Y", 0.8433, 0.4661, 0.8748], ["O", 0.3712, 0.3388, 0.7086], ["O", 0.9031, 0.626, 0.9096], ["O", 0.9261, 0.388, 0.773], ["O", 0.498, 0.779, 0.799], ["O", 0.8456, 0.8495, 0.9064], ["O", 0.0739, 0.5062, 0.8651], ["O", 0.6425, 0.8229, 0.6492], ["O", 0.6688, 0.9635, 0.9044], ["O", 0.4093, 0.1765, 0.9023], ["O", 0.3363, 0.1714, 0.652], ["Hf", 0.12, 0.4147, 0.7595], ["O", 0.3208, 0.929, 0.7017], ["Y", 0.3775, 0.5387, 0.804], ["Y", 0.5594, 0.1684, 0.9329], ["Y", 0.1645, 0.7443, 0.7337], ["O", 0.6619, 0.1498, 0.756], ["O", 0.6722, 0.3596, 0.9578], ["O", 0.2338, 0.7845, 0.8375], ["Y", 0.801, 0.0733, 0.7409], ["Hf", 0.2696, 0.6755, 0.8694], ["O", 0.6509, 0.4671, 0.8675], ["Hf", 0.3693, 0.5165, 0.9354], ["O", 0.5714, 0.0275, 0.8488], ["O", 0.2178, 0.5965, 0.7869], ["O", 0.1599, 0.5344, 0.724]]}, "definitions": "The barrier for holes is the channel's valence edge less the insulator's, and that for electrons is the insulator's conduction edge less the channel's. By our own rule, the glass's valence edge passes over one filled level for every 20 anions, which in oxides usually puts it 0.2 to 0.7 eV under the highest, and with nitrogen can put it further. Its conduction edge passes over up to as many empty levels that are spread over fewer than ten atoms.", "run_times": ["r²SCAN and HSE06 on the channel's crystal (4 atoms): 11 s on 16 vCPUs (Intel Xeon).", "melt, quench and vibrations of the glass with PET-MAD, 6 runs (100 atoms): 817 to 2,435 s each on 4 vCPUs (AMD EPYC, Intel Xeon).", "r²SCAN relaxation of the glass in the DFT code, 6 runs (100 atoms): 162 to 617 s each on 16 vCPUs (AMD EPYC, Intel Xeon).", "levels of the glass in the DFT code, once with HSE06 and twice with dielectric-dependent PBE0, 6 runs (100 atoms): 438 to 1,400 s each on 16 vCPUs (AMD EPYC, Intel Xeon).", "melt and quench of the insulator on the channel with PET-MAD, 10 runs (285 atoms): 632 to 1,278 s each on 16 vCPUs (AMD EPYC, Intel Xeon).", "r²SCAN relaxation of the stack in the DFT code, 10 runs (375 atoms): 491 to 1,582 s each on 16 vCPUs (AMD EPYC, Intel Xeon)."]}